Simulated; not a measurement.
{"film": "amorphous In–Ga–Zn oxide (In:Ga:Zn = 1:1:2)", "defect": "one added H", "method": "Plane-wave PAW DFT in VASP 6.6.1, with the potentials In_d, Ga_d_GW, Zn, O and H, at 450 eV, in a periodic amorphous cell of about 72 metal atoms, made self-consistent at the one k-point (¼, ¼, ¼). Each run begins with a rough one in PBEsol, which in a charged cell gives a BRMIX warning, as it starts from neutral atoms. Every run is a single point at a structure that r²SCAN relaxed in our DFT code, in a cell that a learned potential had quenched. A defect's structure is a minimum from a search about one site. It needn't be the lowest there, nor its charge the stable one. The cell has one defect for about 100 O, and a uniform background cancels any charge. Its O are matched to the perfect film's by the least movement, which also names any vacant site, and a distance from the defect is from the nearest of that site and its H. r²SCAN and LAK are meta-GGAs, and HSE06 is a screened hybrid. A shift is a core electron's binding energy, as XPS sees it, less its element's mean in the perfect cell. An initial-state shift has no hole, and is that of the depth of r²SCAN's 1s level, for the metals too. A shift with the hole comes from the cost in total energy of taking an electron from one atom's O 1s, In 3d, Ga 2p or Zn 2p shell and out of the cell, while the valence electrons relax, without spin, and the atoms and the other core electrons are held. That cost less the 1s level's depth is set against its mean over eight O, or two atoms of that metal, drawn at random from the perfect cell, and the difference is added to the initial-state shift. A defect's cell is aligned with the perfect one on the levels of the half of the atoms that lie furthest from the defect. The atoms described are any hydroxyl's O, the nearest metal to any H on metal and, where electrons are trapped, the nearby metal or pair of metals whose spheres gain most s electrons in r²SCAN. Beside an H, those must also match the metals that hold the electrons in our DFT code. If that leaves no O or no metal, the most changed one is added, which is that within 4 Å whose 1s level the defect moves most, up or down. In, Ga and Zn count as bonded to O within 2.65, 2.35 and 2.5 Å, and to H within 2.45, 2.2 and 2.25, and H to O within 1.3.", "film's_making": "The film is modelled by 8 cubic, periodic and stoichiometric cells of 162 atoms, with no surface and no hydrogen of their own. A learned potential cooled each from a melt, at 30 K/ps from 1,900 to 700 K, at no pressure. Most compositions were cooled more slowly, but those like this one then tend to crystallise. r²SCAN relaxed the cells to zero pressure, though a cube keeps a shear stress of about 1 GPa, and aged them: it put a vacancy (neutral, and +2) or a proton at each O, or a hydride beside each metal atom, relaxed, undid that and relaxed again, and kept any form that was over 0.04 eV lower with no O–O or metal–metal bond. A wider search can still find lower ones. A sputtered or ALD film isn't made so, and its structure may differ.", "known_errors": "An initial-state shift can have the wrong sign beside a defect: in our first 450 or so defects, r²SCAN's hole added 0.4 to 1.0 eV at a hydroxyl, and took 0.3 to 1.0 eV from a metal with trapped electrons, 0.2 ± 0.1 from a hydride's metal and 0.1 ± 0.2 from an O beside a vacancy. Beside a charged defect that was alone, with no free carriers, the shifts would be roughly 0.2 eV higher for each positive charge and lower for each negative one, which can be 100% of them, and that isn't added. The few drawn atoms leave the zero of the shifts with a hole unsure by about 0.04 eV, or 8% of a shift of 0.5 eV. In five defects' cells, a cutoff of 600 eV or four k-points moved r²SCAN's shifts by at most 0.01 eV, or 2% of their mean size. Between gases, such shifts were within about 5% of those of PySCF with all electrons, though each metal had only two or three gases. No larger cell was tried, and no second code has repeated a film.", "lab_check": "Against hydroxyls' measured O 1s shifts in eight crystalline hydroxides and oxyhydroxides, r²SCAN's were 14% (0.16 eV) off on average, mostly too small, which passes our bar of 25%. LAK's and HSE06's were 12% off. In amorphous InGaZnO₄, ZnGa₂O₄ and ZnAl₂O₄, seven separations of O 1s from a metal's line, less the same in that metal's own oxide, were 92% (0.23 eV) off in r²SCAN, which misses that bar, though the sources themselves scatter by 0.1 to 0.3 eV. The shifts of metal–metal bonds in GaSe and InSe had the right sign and were 33% too small, but are too few for a test. No shift at a vacancy or a hydride was checked.", "series": "XPS shifts: added H atoms in amorphous In–Ga–Zn oxide (In:Ga:Zn = 1:1:2)", "cell": {"name": "cell 1, site 112", "atoms_with_no_defect": "In18 Ga18 Zn36 O90", "side_Å": 12.81, "film's_density_g/cm³": 5.67}, "charge": "+1", "hydrogen_is": "a hydroxyl", "atoms_within_4_Å_of_the_defect_or_described_below,_by_their_numbers_in_this_cell,_xyz_in_Å": "H 162: 0.00 0.00 0.00; O 120: 0.26 -0.82 -0.46; O 85: -1.14 1.03 0.90; Zn 70: 1.78 -1.29 0.68; In 13: -1.78 1.45 -1.04; Zn 44: -2.20 -0.70 1.17; In 5: 0.22 -0.79 -2.59; O 155: 1.82 0.01 2.08; O 112: -0.28 1.34 -2.44; O 110: -3.04 -0.31 -0.60; Zn 46: 0.35 -0.14 3.14; O 122: -1.52 -2.41 1.67; O 78: 3.41 -0.84 -0.29; In 17: -1.08 2.58 2.20; Zn 48: 3.49 1.10 0.01; O 88: -0.47 3.57 -0.94; O 86: 1.60 -3.26 0.88; O 154: -1.70 -1.21 -3.20; Ga 26: -0.25 -3.62 1.19; O 150: 0.55 -2.90 -2.50; Zn 38: -2.89 -1.90 -1.85", "atoms": [{"line": "O 1s of atom 120", "is": "a hydroxyl's O", "neighbours_(and_how_many_O_each_metal_has)": "Zn at 1.96 Å (4 O), In at 2.13 Å (5 O); H at 0.979 Å", "from_the_defect_Å": 0.98, "in_the_perfect_film": "Zn at 1.91 Å (4 O), In at 2.05 Å (5 O), In at 2.26 Å (6 O)", "moved_from_there_Å": 0.43, "initial-state_shift_in_r²SCAN_eV": 0.19, "of_which_the_change_from_the_perfect_film_eV": 1.03, "shift_with_the_hole_eV": {"r²SCAN": 0.82, "LAK": 0.96, "HSE06": 0.83}}, {"line": "Zn 2p of atom 38", "is": "the most changed metal within 4 Å", "neighbours": "O at 1.93, 2.02, 2.02 and 2.03 Å; nearest metal Zn at 2.93 Å", "from_the_defect_Å": 3.92, "in_the_perfect_film": "O at 1.85, 1.87 and 1.93 Å; nearest metal Zn at 2.90 Å", "moved_from_there_Å": 0.73, "initial-state_shift_in_r²SCAN_eV": -0.1, "of_which_the_change_from_the_perfect_film_eV": -0.57, "shift_with_the_hole_eV": {"r²SCAN": -0.09, "LAK": -0.11, "HSE06": -0.08}}], "other_atoms_within_4_Å": {"columns": "the atom (and its neighbours), its distance from the defect in Å, its initial-state shift in r²SCAN, and the change in that from the perfect film, in eV", "rows": ["O 85 (In2Zn, was In2Zn2) 1.78 0.21 0.21", "Zn 70 (4 O) 2.30 -0.28 0.12", "In 13 (5 O, was 6 O) 2.52 0.28 0.44", "Zn 44 (4 O) 2.59 0.01 0.09", "In 5 (5 O) 2.72 -0.32 0.18", "O 155 (Zn3) 2.76 -0.33 0.35", "O 112 (In2Ga) 2.80 -0.12 0.22", "O 110 (InZn3) 3.11 0.35 0.00", "Zn 46 (3 O, was 4 O) 3.16 0.55 0.43", "O 122 (InGaZn) 3.30 -0.24 0.13", "O 78 (InZn3) 3.52 0.13 0.14", "In 17 (4 O) 3.56 0.34 0.09", "Zn 48 (4 O) 3.66 0.13 0.04", "O 88 (In2GaZn) 3.72 0.00 -0.24", "O 86 (InGaZn2) 3.73 0.68 0.01", "O 154 (In2Zn) 3.82 -0.76 -0.28", "Ga 26 (4 O) 3.82 0.07 0.03", "O 150 (In3) 3.86 -0.61 -0.07"]}, "initial-state_shifts_in_r²SCAN_of_the_cell's_89_O_other_than_a_hydroxyl's": {"mean_change_from_the_perfect_film_of_the_10_within_4_Å_eV": 0.05, "greatest_eV": {"here": 0.74, "at_the_same_sites_in_the_perfect_film": 0.79}, "number_over_+0.8_eV": {"here": 0, "at_the_same_sites_in_the_perfect_film": 0}}, "rough_addition_to_the_shifts_beside_the_defect_if_it_were_alone,_with_no_background_or_free_carriers,_as_a_point_charge_in_the_film's_calculated_static_permittivity_eV": 0.23, "mean_seconds_for_one_hole_on_16_vCPUs,_with_the_last_two_starting_from_r²SCAN's_orbitals": {"the start in PBEsol": 251, "r²SCAN": 402, "LAK": 475, "HSE06": 2437}, "run_times": ["r²SCAN ground state, with core levels and field gradients, in VASP, 2 runs (162 to 163 atoms): 581 to 826 s each on 16 vCPUs (AMD EPYC).", "single points with a core hole in r²SCAN, then LAK, then HSE06, in VASP, 2 runs (163 atoms): 3,563 to 3,573 s each on 16 vCPUs (Intel Xeon).", "LAK ground state, with core levels and field gradients, in VASP (163 atoms): 840 s on 16 vCPUs (AMD EPYC).", "HSE06 ground state, with core levels and field gradients, in VASP (163 atoms): 4,019 s on 16 vCPUs (AMD EPYC)."]}